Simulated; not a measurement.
{"fragment": "CCC", "formula": "C3", "face": "PtSi(011)", "about": "Part of a survey of atoms and small clusters of C, B, Si and P, some with N or O, which a precursor or co-reactant might leave in the thermal atomic layer deposition of PtSi on itself. The slab was cut from the crystal at rev-vdW-DF2's lattice (a = 5.657, b = 3.626, c = 5.967 Å), and is 8.2 Å thick, with its lowest 50% of atoms held and Si outermost. In rev-vdW-DF2 it had the lowest surface energy of 37 endings of 9 low-index faces that aren't polar, each in its smallest cell, at chemical potentials midway between those of the film's equilibria with its two neighbouring solids. In rev-vdW-DF2's tests of this slab with Cl, CO and an adatom, a finer k-mesh than the energies' moved an energy of adsorption by up to 0.02 eV (1.4%), and more held layers by 0.11 eV (9.7%), where the percentages are of those energies' mean size.", "method": "Plane-wave PAW DFT. rev-vdW-DF2 made the structures and vibrations, from starts that learned potentials proposed, and r²SCAN+rVV10, optB88-vdW and RPBE are single points on those structures. optB88-vdW is close kin to rev-vdW-DF2, so their agreement shows little, and RPBE has no dispersion, so it binds large fragments too weakly. A star marks what is adsorbed. Each fragment is alone in its cell on a clean face, where a film that grows is crowded and rough. Energies are electronic, with no zero-point energy unless they say so. The slab is Pt48Si48, with its lowest 48 atoms held, in a cell of 1.58 nm² by 22.5 Å, with a dipole correction. Its k-mesh is 2×2 shifted for structures and 2×2 shifted for energies, which are extrapolated from a Gaussian smearing of 0.2 eV. Each energy had a search for lower electronic states. rev-vdW-DF2's also tested for a magnet, and the other methods have spin only where it found one. Free molecules and solids were relaxed in rev-vdW-DF2 too, in cells and meshes of their own, and each method has one cutoff for them and the slab. Atoms count as bonded within 1.22 times the sum of their covalent radii plus 0.1 Å, and hollows of different stacking aren't told apart. Wavenumbers are with the slab held still, so by the reduced mass the stretch of a bond to one of its atoms is too low, by up to about half where that atom is much the lighter.", "search": "The learned potential PET-MAD relaxed 112 starts, which were made by docking it at random sites. It then tried 64 changes to the lowest. Another learned potential relaxed 144 more starts. DFT relaxed 4 of the proposed structures.", "known_errors": ["Against 9 binding energies of H, O and small molecules on Ru, Rh and Ir, derived from measurements, the mean absolute error was 0.33 eV (29% of the mean size) in rev-vdW-DF2, 0.49 (43%) in r²SCAN+rVV10, 0.33 (29%) in optB88-vdW and 0.29 (25%) in RPBE. In rev-vdW-DF2, all of them were too strong. RPBE's error is mostly that of NH₃ and two alkanes, which it binds too weakly or not at all. In rev-vdW-DF2, 7 differences between them of over 0.2 eV (0.61 on average) were 25% off, and 100% had the right sign. So rev-vdW-DF2 missed our pass mark (0.2 eV and 25%, with differences under 50% off and 85% right in sign). Trends between faces are barely tested. No measured case had a halogen, a precursor or a large ligand, or was on Mo or a compound.", "No measured case had B, Si, P, a bare cluster or a C–C scission, and the error in an energy of formation grows with each atom.", "A random 75 early fragments were searched again, about three times as hard and from another seed. In rev-vdW-DF2 that found a state over 0.1 eV lower (3% of a mean formation energy) in 6 of them, by at most 0.8 eV. The larger ones among them had had about 50 to 65 starts on PET-MAD, where later ones have 112."], "first_starts_that_became_something_else_on_PET-MAD": {"cyclo[CCC]*": 3}, "formation_energy_eV": {"reaction": "3 CH4(g) → CCC* + 6 H2(g)", "rev-vdW-DF2": 6.6, "r²SCAN+rVV10": 7.09, "optB88-vdW": 6.5, "RPBE": 7.41, "range": "0.91 eV, 13% of their mean size (0.59 eV without RPBE)", "signs": "agree"}, "formation_energy_per_atom_eV": {"rev-vdW-DF2": 2.2, "r²SCAN+rVV10": 2.36, "optB88-vdW": 2.17, "RPBE": 2.47}, "in_rev-vdW-DF2": {"bonded": "C to 1 Pt and 1 Si; C to 1 Pt and 2 Si", "bonds_to_the_slab_Å": {"C1–Si(s)": [1.86], "C1–Pt(s)": [2.51], "C3–Si(s)": [1.92, 1.95], "C3–Pt(s)": [2.32]}, "own_bonds_Å": {"C1–C2": 1.27, "C2–C3": 1.4}, "bader_charge_e": -2.08, "bader_charges_e": {"C1": -0.66, "C2": -0.26, "C3": -1.16}, "work_function_eV": {"clean": 5.07, "with_it": 5.03}, "d_band_centre_of_the_bonded_atoms_when_clean_eV": -3.4, "largest_move_of_a_slab_atom_Å": 0.86, "wavenumbers_cm-1": "201 269 304 368 471 492 587 1109 1815", "poses_and_their_eV_above_it_on_the_structures_mesh": [["C to 1 Pt and 1 Si; C to 1 Pt and 2 Si", 0.0], ["C to 2 Pt and 1 Si; C to 1 Si", 0.17], ["C to 1 Pt and 1 Si (×2)", 0.46], ["C to 1 Si (×2)", 0.76]], "structure_Å": "C1 0.00 0.00 1.09; C2 0.65 -1.09 1.10; C3 1.58 -2.09 0.82; Pt(s) -0.97 -0.84 -1.07; Si(s) -0.61 1.39 0.02; Pt(s) 1.82 -1.79 -1.46; Si(s) 1.61 -3.86 0.06; Si(s) 3.43 -1.65 0.42"}, "notes_on_the_results": {"doubts": ["It moves an atom of the slab by 0.86 Å, so it doesn't simply lie on the face as that was cut."]}, "run_times": ["a search for a fragment's poses with the learned potential PET-MAD (99 atoms): 351 s on 16 vCPUs (AMD EPYC).", "relaxations with a learned potential, and not DFT (99 atoms): 19 s on one shared H100.", "rev-vdW-DF2 relaxation of a slab, 5 runs (96 to 99 atoms): 43 to 334 s each on 16 vCPUs (AMD EPYC, Intel Xeon).", "rev-vdW-DF2 single point on a slab, with a search for lower electronic states, 3 runs (96 to 99 atoms): 43 to 507 s each on 16 vCPUs (AMD EPYC, Intel Xeon).", "r²SCAN+rVV10 single point on a slab, with a search for lower electronic states, 2 runs (96 to 99 atoms): 173 to 204 s each on 16 vCPUs (AMD EPYC).", "optB88-vdW single point on a slab, with a search for lower electronic states, 2 runs (96 to 99 atoms): 54 to 59 s each on 16 vCPUs (AMD EPYC).", "RPBE single point on a slab, with a search for lower electronic states, 2 runs (96 to 99 atoms): 36 s each on 16 vCPUs (AMD EPYC).", "rev-vdW-DF2 force constants of an adsorbate by finite differences in the DFT code (99 atoms): 312 s on 16 vCPUs (AMD EPYC)."]}